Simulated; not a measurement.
{"formula": "Bi", "space_group": "Cmce", "property": "electron–phonon coupling and superconductivity", "method": {"name": "Harmonic phonons and their coupling to the electrons by linear response in PBEsol, with spin–orbit coupling, and then the isotropic Eliashberg equations, with an assumed μ* of 0.13, the conventional value (arXiv:cond-mat/9604124), which we take at the phonons' root mean square energy", "program": "dft", "known_error": "In our tests on 11 heavy superconductors it gave 0.4 to 3.4 times the measured transition temperatures, and typically 0.8 times."}, "notes": ["The mesh of phonons stands for a supercell 11 Å wide. The electrons' smearing of 0.4 eV, with which the phonons were calculated, can hide a weak charge-density wave. For the sums over the Fermi surface, the phonons and their coupling were interpolated onto a much denser mesh.", "Our own script gets the gap at 0 K, which is Δ and not 2Δ, from the isotropic transition by Mitrović's fit, the coherence length from that gap, and the penetration depth from λ and the plasma energy, as means over directions for a crystal without defects.", "It's in PBEsol since we don't run r²SCAN's linear response with spin–orbit coupling."], "caution": "Some of these results are doubtful; see the notes after them.", "values": {"electron_phonon_coupling_lambda": 2.27, "three_lowest_branches_share_of_lambda_percent": 35, "most_strongly_coupled_share_of_the_zone_that_gives_half_of_lambda_percent": 42, "superconducting_temperature_K": 7.6, "superconducting_temperature_at_other_mu_star_K": {"0.10": 8.4, "0.16": 6.8}, "superconducting_temperature_anisotropic_K": 7.6, "superconducting_temperature_by_mcmillans_formula_K": 6.1, "superconducting_temperature_by_allen_and_dynes_formula_K": 7.5, "superconducting_gap_meV": 1.6, "gap_spread_percent": 11, "london_penetration_depth_nm": 88, "coherence_length_nm": 23, "sommerfeld_coefficient_with_phonon_enhancement_mJ_per_K2_per_mol_of_formula_units": 4.3, "states_of_both_spins_at_fermi_level_per_eV_per_atom": 0.56, "plasma_energy_eV": 4.1, "root_mean_square_fermi_speed_1e6_m_per_s": 0.59, "coupling_weighted_logarithmic_mean_phonon_energy_meV": 3.6, "coupling_weighted_root_mean_square_phonon_energy_meV": 4.8, "lambda_times_mean_square_phonon_energy_meV2": 52, "phonon_energy_below_which_half_of_lambda_lies_meV": 3.7, "highest_phonon_energy_meV": 10}, "measured": ["Measured on Bi (R-3m): Sommerfeld coefficient 0.008 mJ/(K²·mol of atoms).", "Measured on Bi (amorphous): electron–phonon coupling constant 2.2.", "Measured on Bi (amorphous): electron–phonon coupling constant 2.46 (tunnelling).", "Measured on Bi (amorphous): superconducting temperature 6.11 K.", "Measured on Bi (amorphous): superconducting temperature 6 K (approximate value)."], "structure": {"cell": {"a": 11.598, "b": 6.644, "c": 6.58}, "sites": [["Bi", "8d", 0.1999, 0, 0], ["Bi", "8f", 0, 0.1873, 0.3422]], "relaxed_in": "r²SCAN+rVV10", "starting_structure": "a calculated one from the Materials Project"}, "ground_state": {"method": "r²SCAN+rVV10", "program": "dft", "energy_above_hull_meV_per_atom": 123, "magnetic_order": "none"}, "notes_on_the_results": {"notes": ["The values aren't for the structure given, but for the one to which it relaxes again in PBEsol without dispersion forces or spin–orbit coupling, where its volume is 2.7% smaller and its cell's proportions change by 4%.", "Phonons under 3.7 meV give half of λ. Phonons this soft may be real, or too soft. In our test, r²SCAN gave Cd such phonons, and over twice its measured λ.", "The anisotropic transition temperature is from equations that let the gap vary over the Fermi surface, and follow the density of states away from the Fermi level. At a quarter of that temperature, the middle 90% of the states at the Fermi level have gaps of 1.52 to 1.69 meV, a spread of 11% of their mean.", "With an eighth of the points on the mesh for the Fermi surface, λ comes out within 1%, and the transition within 0.1 K. The full mesh's density of states is within 3% of the converged one. The phonons' own mesh wasn't refined. At q = (0.5, 0.5, 0), q = (0.5, 0.5, 0.5), q = (1, 0, 0) and q = (1, 0, 0.5) in the reciprocal axes of the cell that is given, where a distortion would double the primitive cell, the phonons are merely interpolated, so an instability there could be missed. Correcting the interpolated phonons on a finer mesh of k-points moves λ by an estimated 18%, so it is rougher than usual.", "Its λ is over 1.3, and one so large is often overstated. In our test, three compounds with one got about two to three times the λ that measurements give.", "The remaining notes are on the crystal's structure and ground state.", "Started from a learned potential's guess instead, DFT relaxes the crystal into another form, with space group Fmmm and 33.08 Å³ per atom, which is 44 meV per atom lower.", "The crystal lies 123 meV per atom above another structure of this formula, a measured one (COD 9009658) in space group R-3m."]}, "run_times": {"this_property": ["PBEsol single point (8 atoms, 36 k-points): 3 s on 4 vCPUs (AMD EPYC).", "PBEsol relaxation (8 atoms, 144 k-points, 8 steps): 23 s on 4 vCPUs (Intel Xeon).", "PBEsol relaxation (8 atoms, 384 k-points, 7 steps): 30 s on 16 vCPUs (AMD EPYC).", "PBEsol+SOC DFPT electron–phonon coupling with its ground state, Boltzmann resistivity and Eliashberg equations (8 atoms, 162 k-points, 6-point q-mesh, 3,072-point fine k- and q-mesh): 46 min on 60 vCPUs (AMD EPYC).", "Together these used 46 vCPU-hours."]}}